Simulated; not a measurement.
{"material": "6 layers of MoS₂, stacked as AbA CaC BcB CaC AbA BcB", "series": ["6 layers of MoS₂: the stacking changes"], "method": "Plane-wave PAW DFT in VASP, with static nuclei and a dipole correction, for a free-standing stack. It's relaxed in r²SCAN+rVV10 at 380 eV and 12×12 k-points, and again in each of rev-vdW-DF2, optB86b-vdW and LDA, on that method's own lattice. The lattice is the lone layer's. HSE06-D3(BJ) gives single points on the r²SCAN+rVV10 structures, at 350 eV and 6×6 k-points. Levels are generalised Kohn–Sham ones, on the mesh and the lines of symmetry, or for HSE06 on its mesh and at the main method's edges and valleys. Spin–orbit coupling is left out unless it's named, and starts with spin were tried in r²SCAN+rVV10. Each layer's type of structure is assumed, and it may never have been made in that form. The stacking is chosen, and keeps its threefold symmetry. It needn't be the lowest. The FFT grids are set by hand, so that compared runs share them, and VASP warns wherever one is under its accurate size.", "definitions": "A stacking's letters are its planes' sites from the bottom, with capitals for the anions and a space between layers. Two layers are parallel if the sites run the same way from the first plane of each to its second. The binding energy is against the layers alone on the same lattice, per area of one interface, and a spacing is between the facing planes of atoms. The potential's step is the electrostatic potential in the vacuum above less that below, and so is positive where the dipole points up. An electron's vacuum level is that much higher below than above. The polarisation is the dipole per area, which is ε₀ times the step. The moved electrons are those that cross the middle of a gap as the layers are put together.", "known_errors": ["Against measurements, r²SCAN+rVV10's mean absolute error, as a share of their mean, is 16% for the steps of BN's and four dichalcogenides' parallel stacks of 2 to 6 layers (chiefly Wang et al., arXiv:2108.07659, and Cao et al., arXiv:2407.20303; 14 values, mostly too low; 18% in changes between like cases, with 13 of 16 the right way; mark met); 0.3% for hexagonal layers' lattice constants, against their bulk crystals' (11 values, mostly too high; 2.2% in changes between like cases, with 53 of 53 the right way; mark met); 1.6% for the distances between layers' middles, against their bulk crystals' (13 values, mostly too high; 3.4% in changes between like cases, with 67 of 67 the right way; mark met). The marks are our own, and were set beforehand.", "r²SCAN+rVV10's steps are 10% off measured ones in bilayers and 20% in thicker stacks, for BN and dichalcogenides. It puts MoS₂'s above those of WS₂, MoSe₂ and WSe₂, where the one study of all four puts it lowest.", "The LDA has no long-range dispersion. Its binding energies in an early sample of bilayers differ from r²SCAN+rVV10's by 34% (144 cases, mostly below, and 50% at worst).", "Band edges and gaps weren't checked against measurements. These methods' gaps, HSE06's included, are usually under a free layer's quasiparticle gap."], "layers": [{"layer": "MoS₂", "structure": "trigonal prismatic (H)", "r²SCAN+rVV10": {"own_lattice_constant_A": 3.171, "strain_percent": 0.0, "size_of_its_own_step_V": 0.0}}], "each_layer_against_the_one_below": ["parallel", "parallel", "parallel", "parallel", "parallel"], "lattice_constant_A": {"r²SCAN+rVV10": 3.171, "rev-vdW-DF2": 3.163, "optB86b-vdW": 3.161, "LDA": 3.12}, "binding_energy_meV_per_A2": {"r²SCAN+rVV10": 22.18, "LDA": 12.56}, "spacings_from_the_bottom_A": {"r²SCAN+rVV10": [3.104, 3.094, 3.093, 3.095, 3.105], "rev-vdW-DF2": [3.016, 3.015, 3.015, 3.015, 3.016], "optB86b-vdW": [3.038, 3.036, 3.036, 3.035, 3.038], "LDA": [2.889, 2.896, 2.897, 2.894, 2.889]}, "potential's_step_mV": {"r²SCAN+rVV10": -56.2, "rev-vdW-DF2": -63.4, "optB86b-vdW": -59.5, "LDA": -83.2, "HSE06-D3(BJ)": -51.5}, "methods_agree_on_its_sign": "yes", "polarisation_pC_per_m": {"r²SCAN+rVV10": -0.498, "rev-vdW-DF2": -0.561, "optB86b-vdW": -0.527, "LDA": -0.737, "HSE06-D3(BJ)": -0.456}, "rise_of_the_mean_potential_at_the_atoms_from_each_layer_to_the_next_mV": {"r²SCAN+rVV10": [62.3, 55.7, -55.5, -56.4, -62.3], "rev-vdW-DF2": [71.6, 62.3, -62.2, -63.5, -71.6], "rev-vdW-DF2 with spin–orbit coupling": [71.5, 62.3, -62.2, -63.5, -71.5], "optB86b-vdW": [66.5, 58.4, -58.4, -59.5, -66.5], "LDA": [96.7, 81.4, -81.4, -83.0, -96.8], "HSE06": [56.7, 51.0, -50.9, -51.7, -56.7]}, "electrons_moved_up_across_each_gap_1e12_per_cm2": {"r²SCAN+rVV10": [-1.78, -1.79, 1.79, 1.76, 1.77]}, "gap_eV": {"r²SCAN+rVV10": 1.045, "rev-vdW-DF2": 0.896, "rev-vdW-DF2 with spin–orbit coupling": 0.866, "optB86b-vdW": 0.934, "LDA": 0.739, "HSE06": 1.459}, "valence_and_conduction_edges_against_the_vacuum_above_eV": {"r²SCAN+rVV10": [-5.6, -4.555], "rev-vdW-DF2": [-5.618, -4.722], "rev-vdW-DF2 with spin–orbit coupling": [-5.615, -4.749], "optB86b-vdW": [-5.587, -4.653], "LDA": [-5.532, -4.792], "HSE06": [-5.831, -4.372]}, "their_places": {"r²SCAN+rVV10": ["Γ, with 1%, 6%, 13%, 29%, 37% and 13% on the layers from the bottom", "K, with 0%, 0%, 100%, 0%, 0% and 0% on the layers from the bottom"], "rev-vdW-DF2 with spin–orbit coupling": ["Γ, with 1%, 4%, 10%, 27%, 42% and 16% on the layers from the bottom", "0.56 of the way from Γ to K, with 5%, 21%, 42%, 24%, 8% and 1% on the layers from the bottom"], "HSE06": ["Γ, with 2%, 8%, 16%, 30%, 34% and 11% on the layers from the bottom", "K, with 0%, 0%, 100%, 0%, 0% and 0% on the layers from the bottom"]}, "r²SCAN+rVV10_structure": {"cell_A": [[2.7463, -1.5856, 0.0], [2.7463, 1.5856, 0.0], [0.0, 0.0, 49.0]], "fractional_positions": {"S": "0.0000 0.0000 0.1511; 0.0000 0.0000 0.2147; 0.6667 0.6667 0.2781; 0.6667 0.6667 0.3417; 0.3333 0.3333 0.4048; 0.3333 0.3333 0.4684; 0.6667 0.6667 0.5316; 0.6667 0.6667 0.5952; 0.0000 0.0000 0.6583; 0.0000 0.0000 0.7219; 0.3333 0.3333 0.7853; 0.3333 0.3333 0.8489", "Mo": "0.3333 0.3333 0.1829; 0.0000 0.0000 0.3099; 0.6667 0.6667 0.4366; 0.0000 0.0000 0.5633; 0.3333 0.3333 0.6901; 0.6667 0.6667 0.8171"}}, "run_times": ["r²SCAN+rVV10 relaxation in VASP, 3 runs (3 atoms): 91 to 181 s each on 8 vCPUs (AMD EPYC).", "r²SCAN+rVV10 relaxation in VASP (18 atoms): 2,790 s on 16 vCPUs (AMD EPYC).", "r²SCAN+rVV10 single point and bands in VASP (18 atoms): 406 s on 32 vCPUs (Intel Xeon).", "rev-vdW-DF2 relaxation in VASP, 2 runs (3 atoms): 71 to 110 s each on 8 vCPUs (AMD EPYC).", "rev-vdW-DF2 relaxation in VASP (18 atoms): 607 s on 16 vCPUs (AMD EPYC).", "rev-vdW-DF2 single point and bands in VASP (18 atoms): 207 s on 32 vCPUs (Intel Xeon).", "rev-vdW-DF2 single point and bands with spin–orbit coupling in VASP (18 atoms): 1,805 s on 32 vCPUs (AMD EPYC).", "optB86b-vdW relaxation in VASP, 2 runs (3 atoms): 59 to 67 s each on 8 vCPUs (AMD EPYC).", "optB86b-vdW relaxation in VASP (18 atoms): 791 s on 16 vCPUs (AMD EPYC).", "optB86b-vdW single point and bands in VASP (18 atoms): 265 s on 32 vCPUs (AMD EPYC).", "LDA relaxation in VASP, 2 runs (3 atoms): 29 to 36 s each on 8 vCPUs (AMD EPYC, Intel Xeon).", "LDA relaxation in VASP (18 atoms): 712 s on 16 vCPUs (AMD EPYC).", "LDA single point and bands in VASP (18 atoms): 183 s on 32 vCPUs (Intel Xeon).", "r²SCAN+rVV10 single points with spin in VASP (18 atoms): 1,495 s on 16 vCPUs (Intel Xeon).", "r²SCAN+rVV10 single points of the layers, together and alone, in VASP (18 atoms): 759 s on 16 vCPUs (AMD EPYC).", "HSE06-D3(BJ) single point in VASP (18 atoms): 1,629 s on 32 vCPUs (AMD EPYC)."]}